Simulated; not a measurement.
{"subject": "Diffusion of one Ag adatom at a B step (with a triangular microfacet) of Pt(111)", "series": ["Adatoms at a B step (with a triangular microfacet) of Pt(111), in which the adatom changes", "Ag adatoms at a B step (with a triangular microfacet) of metals' close-packed faces, in which the substrate's metal changes"], "substrate": "The cell has Pt₉₆ and one adatom, in 11.08 × 13.00 Å at 90°, and is 25.1 Å high. It was cut from the fcc crystal (a = 3.918 Å in PBEsol), with close-packed rows along x, and its lowest 48 atoms are held. The slab is the vicinal (3 3 2) face, whose straight steps have no kinks and lie only five or six rows apart. The clean slab was relaxed in each semilocal method, also from one random shake, which found nothing lower by over 0.02 eV. No other reconstruction was tried, whatever the real face does.", "method": {"PBEsol": "Plane-wave PAW in the DFT code, with a cutoff of 420 eV (the middle of a smooth one), 3 × 3 k-points centred on Γ, Gaussian smearing of 0.15 eV extrapolated to zero, and a dipole correction. Sites and saddles were run without spin, unless a test of each found a lower magnetic state. Each site and saddle is converged to 0.03 eV/Å on DFT's own forces, and each saddle's DFT curvature along its path is negative or nearly zero, unless a doubt says otherwise. Forces had an SCF tolerance of 1e-6 eV an atom, which is looser than the default. Each energy had the default, and the program's search for lower electronic states. In a magnetic slab that search keeps the order of the slab's moments.", "r²SCAN+rVV10": "Converged in the same way at its own lattice constant (+0.2%), with a cutoff of 570 eV. Its points began at PBEsol's, and it had no search of its own for other sites or paths.", "RPBE": "Converged in the same way at its own lattice constant (+1.9%), with a cutoff of 420 eV. Its points began at PBEsol's, and it had no search of its own for other sites or paths.", "search": "The learned potential PET-MAD-S v1.6.0 and then PET-OMAD-S v1.0.0, corrected to this case's 38 PBEsol points, proposed the structures. From 18 unlike places it found 7 sites and traced 5 paths between sites, and 3 exchanges with one surface atom, of which DFT followed the lowest if it came within about 0.6 eV of the hops. Every energy here is DFT's, but which sites a saddle joins, and the stability of each point in other directions, rest on that corrected potential. An exchange that DFT didn't follow can still end far below the adatom's lowest site.", "left_out": "The energies have no zero-point or thermal part, and no spin–orbit coupling. The cell is neutral, and the surface has no defects but those named."}, "known_errors": ["Against 5 measured barriers along steps, r²SCAN+rVV10's median error is 35% (0.27 eV), and against 10 measured Ehrlich–Schwoebel barriers it is 0.15 eV (120% of their mean size), with 0.68 eV the worst. PBEsol's are 39% and 136%, and RPBE's 30% and 98%. Always guessing the median measured value would err by 18% and 0.05 eV (44%), so both miss our marks. It was noticed afterwards that one measured descent probably counts from a trap at the step's brink. Counted so, r²SCAN+rVV10's median error falls to 0.10 eV (85%), which still misses. Real steps have kinks, at which descent can be easier. On flat faces, mostly of metals, r²SCAN+rVV10's barriers have a median error of 26% against 87 measurements, which misses our mark of 20%.", "Against 26 measured adsorption energies of metal atoms, nearly all on metals, r²SCAN+rVV10's median error is 26% (0.53 eV; always guessing the measured median gives 15%), and it binds too strongly in 21. That misses our mark of 10%.", "A harder search from other starts, begun on another potential, was made for 7 random cases of this sort (1 slower one had not ended, and may do worse). It changed none of 27 barriers by over 0.03 eV, and 1 more had a value in only one of the searches. Rearranged structures are only met by chance, and it met one over 0.1 eV below the usual search's lowest in none of those cases.", "In 4 random cases at steps, one more layer with a finer k-mesh and more vacuum changed barriers by a mean of 0.02 eV (4% of their mean size) and at most 0.05 eV, and adsorption energies by a mean of 0.01 eV (1% or less of their mean size) and at most 0.01 eV. It changed one case's Ehrlich–Schwoebel barriers by more, from +0.09 to -0.06 eV by a hop, and from -0.07 to -0.16 by exchange. Wider terraces weren't tried. "], "meanings": "An adsorption energy is from the clean slab and the free atom, and is negative where the atom binds. The terrace's hop runs along the step, between the first and second rows behind the edge's own. A barrier for descending counts from the lowest site at the brink, or from the terrace's if the brink has none. An Ehrlich–Schwoebel barrier is the descent's saddle less that of the terrace's hop. In an exchange the adatom takes the place of an atom of the edge, and pushes it out to the step's foot. Exchange on the terrace and along the foot isn't covered, though on some (100) faces it is the terrace's easier move.", "doubts": ["Some of these results are doubtful; see the notes after them."], "energies_eV": {"barrier for hopping on the terrace": {"PBEsol": 0.118, "r²SCAN+rVV10": 0.108, "RPBE": 0.089}, "barrier for hopping along the step's foot": {"PBEsol": 0.345, "r²SCAN+rVV10": 0.319, "RPBE": 0.229}, "barrier for descending by a hop": {"PBEsol": 0.367, "r²SCAN+rVV10": 0.4, "RPBE": 0.254}, "Ehrlich–Schwoebel barrier, by a hop": {"PBEsol": 0.23, "r²SCAN+rVV10": 0.305, "RPBE": 0.149}, "energy at the step's foot, from the terrace": {"PBEsol": -0.565, "r²SCAN+rVV10": -0.586, "RPBE": -0.343}, "adsorption energy at the step's foot": {"PBEsol": -3.349, "r²SCAN+rVV10": -3.511, "RPBE": -2.332}}, "agreement_between_methods": ["The barrier for hopping along the step's foot spans 0.116 eV among these 3 methods, or 39% of their mean size.", "The adsorption energy at the step's foot spans 1.179 eV among these 3 methods, or 38% of their mean size.", "They agree on the sign of each energy that more than one of them gives."], "rates_per_second": {"about": "At 25, 100, 250 and 400 °C, for crossing one copy of that saddle from the site that its barrier counts from, by transition-state theory with no tunnelling or recrossing. Every method takes PBEsol's prefactors, which treat the adatom alone, on a held slab, as a quantum harmonic oscillator. The prefactors haven't been checked against measurements, and an error of 0.1 eV in a barrier changes a rate 49-fold at 25 °C and 5.6-fold at 400 °C.", "hopping on the terrace": {"prefactor": "1.5e12, 1.5e12, 1.5e12, 1.5e12 (from vibrations of 1.8, 2.0 and 4.4 THz at the site, and 2.5 and 4.5 THz across the saddle)", "note": "The barrier is under 3 kT from 100 °C in RPBE, and from 250 °C in PBEsol and r²SCAN+rVV10. The motion is then no longer by separate hops, and the rate is only a scale.", "PBEsol": "1.5e10, 3.8e10, 1.1e11, 2.0e11", "r²SCAN+rVV10": "2.2e10, 5.2e10, 1.4e11, 2.3e11", "RPBE": "4.7e10, 9.4e10, 2.1e11, 3.2e11", "fastest_over_slowest": "3.1, 2.5, 1.9, 1.6"}, "hopping along the step's foot": {"prefactor": "1.6e12, 1.6e12, 1.6e12, 1.6e12 (from vibrations of 1.9, 3.0 and 4.0 THz at the site, and 3.6 and 4.0 THz across the saddle)", "PBEsol": "2.3e6, 3.5e7, 7.5e8, 4.1e9", "r²SCAN+rVV10": "6.4e6, 7.8e7, 1.3e9, 6.5e9", "RPBE": "2.1e8, 1.3e9, 9.9e9, 3.1e10", "fastest_over_slowest": "91, 37, 13, 7.4"}, "descending by a hop": {"prefactor": "1.7e12, 1.7e12, 1.7e12, 1.7e12 (from vibrations of 1.9, 2.1 and 4.4 THz at the site, and 2.4 and 4.3 THz across the saddle)", "PBEsol": "1.1e6, 1.9e7, 5.0e8, 3.1e9", "r²SCAN+rVV10": "3.0e5, 6.8e6, 2.4e8, 1.7e9", "RPBE": "8.7e7, 6.4e8, 6.1e9, 2.1e10", "fastest_over_slowest": "2.9e2, 94, 25, 12"}}, "sites_and_saddles_in_PBEsol": {"terrace site": {"nearest_neighbours_A": "2 Pt at 2.69, 1 Pt at 2.70", "distance_beyond_the_edge's_row_A": -2.98, "height_over_the_edge's_row_A": 2.29, "most_displaced_atom_of_the_slab": "Pt, by 0.06 Å", "adatom's_Bader_charge_e": 0.29, "adatom's_Hirshfeld_moment_muB": 0.0, "change_in_the_work_function_eV": -0.51, "atoms_around_the_adatom_A": "Ag 0.00 0.00 0.00; Pt -1.43 1.08 -2.00; Pt 1.44 1.08 -2.00; Pt 0.00 -1.26 -2.39; Pt 0.00 3.34 -1.73; Pt -2.78 -1.24 -2.39; Pt 2.78 -1.24 -2.39"}, "saddle on the terrace": {"energy_over_the_terrace_site_eV": 0.118, "nearest_neighbours_A": "2 Pt at 2.63", "distance_beyond_the_edge's_row_A": -3.43, "height_over_the_edge's_row_A": 2.33, "most_displaced_atom_of_the_slab": "Pt, by 0.09 Å", "adatom's_Bader_charge_e": 0.3, "adatom's_Hirshfeld_moment_muB": 0.0, "change_in_the_work_function_eV": -0.51, "adatom's_rough_share_of_the_motion_along_the_path": 0.96, "atoms_around_the_adatom_A": "Ag 0.00 0.00 0.00; Pt 0.70 1.56 -2.00; Pt -0.76 -0.82 -2.38; Pt 2.04 -0.79 -2.30; Pt -2.11 1.49 -1.92; Pt 0.66 -3.09 -2.74; Pt -0.74 3.80 -1.69"}, "site at the brink": {"energy_over_the_terrace_site_eV": -0.019, "nearest_neighbours_A": "1 Pt at 2.67, 2 Pt at 2.70", "distance_beyond_the_edge's_row_A": -0.65, "height_over_the_edge's_row_A": 2.2, "most_displaced_atom_of_the_slab": "Pt, by 0.08 Å", "adatom's_Bader_charge_e": 0.24, "adatom's_Hirshfeld_moment_muB": 0.0, "change_in_the_work_function_eV": -0.49, "atoms_around_the_adatom_A": "Ag 0.00 0.00 0.00; Pt 0.00 -1.28 -2.34; Pt -1.43 1.07 -2.02; Pt 1.44 1.07 -2.02; Pt -2.77 -1.26 -2.32; Pt 2.78 -1.26 -2.32"}, "saddle of the descent by a hop": {"energy_over_the_terrace_site_eV": 0.348, "nearest_neighbours_A": "2 Pt at 2.63", "distance_beyond_the_edge's_row_A": 1.15, "height_over_the_edge's_row_A": 1.96, "most_displaced_atom_of_the_slab": "Pt, by 0.07 Å", "adatom's_Bader_charge_e": 0.23, "adatom's_Hirshfeld_moment_muB": 0.0, "change_in_the_work_function_eV": -0.46, "adatom's_rough_share_of_the_motion_along_the_path": 1.0, "atoms_around_the_adatom_A": "Ag 0.00 0.00 0.00; Pt -1.42 -0.75 -2.09; Pt 1.42 -0.75 -2.09; Pt 0.00 -3.03 -2.42; Pt 0.00 0.75 -3.87; Pt -4.17 -0.77 -2.12; Pt 4.17 -0.77 -2.12; Pt 2.77 -3.05 -2.42; Pt -2.77 -3.05 -2.42"}, "site at the step's foot": {"energy_over_the_terrace_site_eV": -0.565, "nearest_neighbours_A": "1 Pt at 2.68, 1 Pt at 2.80, 1 Pt at 2.81, 2 Pt at 2.82", "distance_beyond_the_edge's_row_A": 2.5, "height_over_the_edge's_row_A": 0.16, "most_displaced_atom_of_the_slab": "Pt, by 0.19 Å", "adatom's_Bader_charge_e": 0.25, "adatom's_Hirshfeld_moment_muB": 0.0, "change_in_the_work_function_eV": -0.16, "atoms_around_the_adatom_A": "Ag 0.00 0.00 0.00; Pt 0.01 -0.95 -2.51; Pt -1.39 1.43 -1.97; Pt 1.40 1.43 -1.97; Pt -1.39 -2.38 -0.56; Pt 1.40 -2.38 -0.56; Pt -2.78 -0.88 -2.35; Pt 2.80 -0.88 -2.35; Pt 0.01 3.71 -1.62"}, "saddle along the step's foot": {"energy_over_the_terrace_site_eV": -0.221, "nearest_neighbours_A": "1 Pt at 2.62, 1 Pt at 2.63, 2 Pt at 2.96", "distance_beyond_the_edge's_row_A": 2.55, "height_over_the_edge's_row_A": 0.28, "most_displaced_atom_of_the_slab": "Pt, by 0.10 Å", "adatom's_Bader_charge_e": 0.28, "adatom's_Hirshfeld_moment_muB": 0.0, "change_in_the_work_function_eV": -0.22, "adatom's_rough_share_of_the_motion_along_the_path": 0.96, "atoms_around_the_adatom_A": "Ag 0.00 0.00 0.00; Pt 0.00 1.45 -2.19; Pt 0.00 -2.54 -0.66; Pt -1.39 -0.92 -2.45; Pt 1.39 -0.92 -2.45; Pt -2.78 1.40 -2.14; Pt 2.78 1.40 -2.14; Pt -2.77 -2.47 -0.70; Pt 2.77 -2.47 -0.70"}}, "clean_surface": {"work_function_eV": {"PBEsol": 5.6, "r²SCAN+rVV10": 5.59, "RPBE": 5.34}, "largest_Hirshfeld_moment_of_an_atom_muB": {"PBEsol": 0.0, "r²SCAN+rVV10": 0.35, "RPBE": 0.0}}, "free_atom": {"moment_muB": {"PBEsol": 1.0, "r²SCAN+rVV10": 1.0, "RPBE": 1.0}}, "notes_on_the_results": {"doubts": ["For the terrace site, saddle on the terrace, site at the brink, saddle of the descent by a hop, site at the step's foot, saddle along the step's foot and clean slab, the program warned in RPBE that it couldn't rule out a lower magnetic state.", "The clean slab is magnetic in r²SCAN+rVV10 (up to 0.35 μB on an atom), but not in PBEsol and RPBE. That magnetism may be an error of the functional, which its values then carry."]}, "run_times": ["r²SCAN+rVV10 relaxation of a bulk metal in the DFT code (1 atoms): 10 s on 8 vCPUs (AMD EPYC).", "r²SCAN+rVV10 relaxation of a clean slab (96 atoms): 3,255 s on 16 vCPUs (AMD EPYC).", "PBEsol relaxation of a bulk metal in the DFT code (1 atoms): 7 s on 8 vCPUs (AMD EPYC).", "PBEsol relaxation of a clean slab, 2 runs (96 atoms): 137 to 415 s each on 16 vCPUs (AMD EPYC).", "search for sites and paths on the learned potential PET-MAD-S v1.6.0 (97 atoms): 254 s on 8 vCPUs (Intel Xeon).", "PBEsol single points that steer the search in the DFT code, 5 runs (97 atoms): 89 to 603 s each on 16 vCPUs (AMD EPYC, AMD EPYC 9755, Intel Xeon).", "search for sites and paths on the learned potential PET-OMAD-S v1.0.0, corrected to the DFT points so far, 4 runs (97 atoms): 255 to 373 s each on 8 vCPUs (AMD EPYC).", "PBEsol points that settle a minimum, and its search for lower states, in the DFT code, 6 runs (97 atoms): 356 to 1,242 s each on 16 vCPUs (AMD EPYC, Intel Xeon).", "PBEsol points that settle a saddle, and its search for lower states, in the DFT code, 4 runs (97 atoms): 517 to 2,665 s each on 16 vCPUs (AMD EPYC, Intel Xeon).", "PBEsol single point of a clean slab, with the search for lower states, in the DFT code (96 atoms): 382 s on 16 vCPUs (AMD EPYC).", "PBEsol states of a free atom in the DFT code (1 atoms): 9 s on 8 vCPUs (AMD EPYC).", "PBEsol single points for the adatom's vibrations in the DFT code, 6 runs (97 atoms): 285 to 557 s each on 16 vCPUs (AMD EPYC, AMD EPYC 9755).", "r²SCAN+rVV10 single point of a clean slab, with the search for lower states, in the DFT code (96 atoms): 2,962 s on 16 vCPUs (AMD EPYC).", "r²SCAN+rVV10 states of a free atom in the DFT code (1 atoms): 38 s on 8 vCPUs (AMD EPYC).", "r²SCAN+rVV10 points that settle a minimum, and its search for lower states, in the DFT code, 3 runs (97 atoms): 812 to 1,226 s each on 32 vCPUs (AMD EPYC, Intel Xeon).", "r²SCAN+rVV10 points that settle a saddle, and its search for lower states, in the DFT code, 3 runs (97 atoms): 836 to 1,670 s each on 32 vCPUs (AMD EPYC).", "RPBE relaxation of a bulk metal in the DFT code (1 atoms): 8 s on 8 vCPUs (AMD EPYC).", "RPBE relaxation of a clean slab, 2 runs (96 atoms): 187 to 917 s each on 16 vCPUs (AMD EPYC).", "RPBE single point of a clean slab, with the search for lower states, in the DFT code (96 atoms): 1,098 s on 16 vCPUs (AMD EPYC).", "RPBE states of a free atom in the DFT code (1 atoms): 10 s on 8 vCPUs (AMD EPYC).", "RPBE points that settle a minimum, and its search for lower states, in the DFT code, 3 runs (97 atoms): 1,351 to 2,500 s each on 16 vCPUs (AMD EPYC, Intel Xeon).", "RPBE points that settle a saddle, and its search for lower states, in the DFT code, 3 runs (97 atoms): 1,835 to 2,648 s each on 16 vCPUs (Intel Xeon)."]}